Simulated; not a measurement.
{"formula": "AlSb2Te2BrCl4", "space_group": "C2/c", "property": "relaxed structure and formation energy", "method": {"name": "r²SCAN+rVV10", "program": "dft", "known_error": "On layered crystals in our tests, it missed measured formation enthalpies by 0.08 eV per atom and volumes by 1.9% on average. Its competing phases and elements may have used any of our builds. Put on one zero, their energies agreed within 0.13 meV per atom in nine of ten, but about one magnetic run in fifty ended in another state."}, "notes": ["A learned potential took the relaxation's first steps, and DFT finished it. No distortion of lower symmetry was looked for, except any that an order of spins or orbitals brings, so the crystal may be unstable against one.", "The values with spin–orbit coupling rest on a further run, with no atom moved. All the others leave it out.", "The hull is built from a list of measured and predicted phases of these elements, in the same method. Most of those were relaxed by a learned potential and then loosely by DFT, which in a few left the potential's cell as it was.", "A label such as Sb1 counts that element's sites, in the structure's order.", "Our list of phases has no other structure of this formula, so none was compared.", "With spin–orbit coupling a gap in r²SCAN+rVV10 is usually too narrow, so it needn't be nearer the real one than the gap without."], "caution": "Some of these results are doubtful; see the notes after them.", "values": {"formation_energy_eV_per_atom": -1.037, "energy_above_hull_meV_per_atom": 0, "cohesive_energy_eV_per_atom": 3.14, "band_gap_eV": 0.82, "gap_is_direct": true, "least_direct_gap_eV": 0.82, "density_g_per_cm3": 4.29, "volume_Å3_per_atom": 28.9, "magnetic_order": "none", "formation_energy_with_spin_orbit_eV_per_atom": -1.03, "band_gap_with_spin_orbit_eV": 0.65, "least_direct_gap_with_spin_orbit_eV": 0.65, "dimensions_of_bonding": 2, "is_polar": false, "nearest_neighbours_Å": {"Al–Cl": 2.14, "Sb–Te": 2.89, "Sb–Br": 3.17}, "neighbours": {"Al": "4 Cl (2 at 2.14, 1 at 2.16 and 1 at 2.17 Å) [AlCl₄ tetrahedron, angles 105 to 117°]", "Sb1 and Sb2": "3 Te at 2.89 to 2.92 Å, 1 Cl at 3.14 to 3.20 Å and 2 Br at 3.17 to 3.26 Å [more Cl from 3.52 Å]", "Te1 and Te2": "3 Sb at 2.89 to 2.92 Å", "Br1": "4 Sb (2 at 3.17 and 2 at 3.23 Å)", "Br2": "4 Sb (2 at 3.20 and 2 at 3.26 Å)", "Cl1 and Cl2": "1 Al at 2.14 Å", "Cl3 and Cl4": "1 Al at 2.16 to 2.17 Å and 1 Sb at 3.14 to 3.20 Å (Al–Cl–Sb 97 to 101°)"}, "lowest_mixture_of_other_formulas": [{"formula": "AlCl3", "space_group": "C2/m", "share_of_atoms": 0.4, "formation_energy_eV_per_atom": -1.856, "structure_is_from": "the Materials Project"}, {"formula": "SbTeBr", "space_group": "P3m1", "share_of_atoms": 0.3, "formation_energy_eV_per_atom": -0.392, "structure_is_by_analogy": true}, {"formula": "Sb2Te3", "space_group": "R-3m", "share_of_atoms": 0.167, "formation_energy_eV_per_atom": -0.128, "structure_is_from": "the Materials Project"}, {"formula": "SbCl3", "space_group": "Pnma", "share_of_atoms": 0.133, "formation_energy_eV_per_atom": -1.099, "structure_is_from": "the Materials Project"}], "energy_above_that_mixture_meV_per_atom": -9}, "measured": ["Measured at 100 K: a = 21.216 Å, b = 8.282 Å, c = 13.126 Å and β = 98.71° (Biswas et al., Journal of the American Chemical Society, 2010; COD 4103366). The relaxed volume is 1.4% larger. In the measured cell, the relaxed fractional coordinates put every atom within 0.03 Å of its measured place.", "Measured: volume 28.50 Å³/atom (100 K, diffraction)."], "structure": {"cell": {"a": 21.195, "b": 8.326, "c": 13.257, "beta": 98.77}, "sites": [["Al", "8f", 0.232, 0.1246, 0.1726], ["Sb", "8f", 0.0602, 0.3725, 0.1095], ["Sb", "8f", 0.0649, 0.1222, 0.6089], ["Te", "8f", 0.0714, 0.1266, 0.957], ["Te", "8f", 0.0768, 0.3764, 0.462], ["Br", "4e", 0, 0.1249, 0.25], ["Br", "4e", 0, 0.6248, 0.25], ["Cl", "8f", 0.1675, 0.3698, 0.7759], ["Cl", "8f", 0.1714, 0.1178, 0.2872], ["Cl", "8f", 0.2051, 0.3417, 0.0863], ["Cl", "8f", 0.211, 0.0861, 0.5784]], "relaxed_in": "r²SCAN+rVV10", "before_relaxation": {"source": "a measured one from the Crystallography Open Database", "space_group": "C2/c", "cell": {"a": 21.216, "b": 8.282, "c": 13.126, "beta": 98.71}, "sites": [["Al", "8f", 0.232, 0.1244, 0.172], ["Sb", "8f", 0.0594, 0.3728, 0.1098], ["Sb", "8f", 0.064, 0.1226, 0.6095], ["Te", "8f", 0.071, 0.1265, 0.9572], ["Te", "8f", 0.0763, 0.3765, 0.4621], ["Br", "4e", 0, 0.1245, 0.25], ["Br", "4e", 0, 0.6251, 0.25], ["Cl", "8f", 0.1677, 0.3706, 0.7769], ["Cl", "8f", 0.1711, 0.117, 0.2866], ["Cl", "8f", 0.2041, 0.341, 0.0852], ["Cl", "8f", 0.2105, 0.086, 0.577]]}}, "notes_on_the_results": {"notes": ["Through its 4 Cl, Al shares corners with 2 Sb. Through its 3 Te, 2 Br and 1 Cl, each Sb shares edges with 5 Sb, and corners with 1 Al and 2 Sb (Sb–Br–Sb 178 to 179°).", "The strongest bonds, judged by their lengths, form layers, and the shortest contact between those is Br–Cl at 3.51 Å.", "The formation energy is relative to fcc Al, rhombohedral Sb, trigonal Te, solid Br₂ and Cl₂ molecules.", "The relaxed crystal is itself among the listed phases, one from the Materials Project, and the Materials Project or the COD lists a sample in its space group.", "No moments survive from a start with parallel spins.", "The band gap is direct, at Γ.", "Its band edges weren't searched for again with spin–orbit coupling, so its gap with that may be too wide.", "At its size, the gap in r²SCAN+rVV10 is typically 20 to 40% too narrow, by our tests, and can be under half the real one."]}, "run_times": {"relaxation_and_ground_state": ["The learned potential PET-MAD, first guess at the structure, which DFT may not use (40 atoms): 11 s on 4 vCPUs (AMD EPYC).", "r²SCAN+rVV10 single point, 2 runs (40 atoms): 13 s (15 k-points) and 19 s (9 k-points, spin-polarised) on 16 vCPUs (AMD EPYC).", "r²SCAN+rVV10 relaxation, 2 runs (40 atoms): 24 s (36 k-points, 2 steps) and 65 s (24 k-points, 8 steps) on 16 vCPUs (AMD EPYC).", "r²SCAN+rVV10 single point with band energies, 2 runs (40 atoms, 24 k-points): 31 s (bands at 23 k-points) and 57 s (bands at 56 k-points) on 16 vCPUs (AMD EPYC).", "r²SCAN+rVV10+SOC single point with band energies (40 atoms, 15 k-points, bands at 9 k-points): 45 s on 16 vCPUs (AMD EPYC).", "Together these used 68 vCPU-minutes."]}}